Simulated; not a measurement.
{"formula": "Na3AlSe3", "space_group": "P2_1/c", "property": "Bader charges", "method": {"name": "r²SCAN+rVV10, with Bader's analysis of the density", "program": "our DFT code", "known_error": "In our tests on over 100 crystals, our DFT code's and VASP's mean charges of an element differed by 0.01 e in the median, and by about 0.3 e at most, in perchlorates, where our DFT code's match a calculation with all the electrons."}, "notes": ["A Bader charge is not an oxidation state: in a salt it's usually smaller, and in an alloy it also counts how the atoms share the space.", "Our own script averages the atoms' charges, and gives any maximum of the density on a bond between two like atoms of a non-metal or metalloid to those atoms.", "The remaining notes are on the crystal's structure and ground state.", "The gap in r²SCAN+rVV10 is typically 20 to 30% too narrow, by our tests."], "values": {"mean_charges_e": {"Na": 0.86, "Al": 2.22, "Se": -1.6}, "mean_basin_volumes_Å3": {"Na": 10.1, "Al": 5.9, "Se": 45.6}}, "structure": {"cell": {"a": 7.42, "b": 7.12, "c": 14.982, "beta": 119.03}, "sites": [["Na", "4e", 0.0611, 0.0267, 0.2843], ["Na", "4e", 0.2735, 0.5068, 0.6108], ["Na", "4e", 0.3102, 0.0071, 0.5985], ["Al", "4e", 0.3357, 0.6392, 0.4185], ["Se", "4e", 0.0469, 0.7457, 0.9255], ["Se", "4e", 0.3442, 0.7364, 0.2711], ["Se", "4e", 0.3489, 0.2037, 0.9283]], "relaxed_in": "r²SCAN+rVV10", "starting_structure": "a measured one from the Crystallography Open Database"}, "ground_state": {"method": "r²SCAN+rVV10", "program": "our DFT code", "energy_above_hull_meV_per_atom": 0, "magnetic_order": "none"}, "run_times": {"this_property": ["Our DFT code, r²SCAN+rVV10 single point with Bader charges (28 atoms, 60 k-points): 33 s on 16 vCPUs (AMD EPYC)."]}}